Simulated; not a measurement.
{"film": "amorphous In–Ga oxide (In:Ga = 1:5)", "defect": "an oxygen vacancy", "method": "Plane-wave PAW DFT in VASP 6.6.1, with the potentials In_d, Ga_d_GW, Zn, O and H, at 450 eV, in a periodic amorphous cell of about 72 metal atoms, made self-consistent at the one k-point (¼, ¼, ¼). Each run begins with a rough one in PBEsol, which in a charged cell gives a BRMIX warning, as it starts from neutral atoms. Every run is a single point at a structure that r²SCAN relaxed in our DFT code, in a cell that a learned potential had quenched. A defect's structure is a minimum from a search about one site. It needn't be the lowest there, nor its charge the stable one. The cell has one defect for about 100 O, and a uniform background cancels any charge. Its O are matched to the perfect film's by the least movement, which also names any vacant site, and a distance from the defect is from the nearest of that site and its H. r²SCAN and LAK are meta-GGAs, and HSE06 is a screened hybrid. A quadrupole coupling, as NMR sees it, is C_Q = eQV_zz/h, where V_zz is the largest principal value in size of the electric field gradient at the nucleus, with the atoms at rest and no spin. η is that tensor's asymmetry, from 0 to 1, and near 1 the sign of C_Q means little. Q is 2.85783 for ²H, −25.58 for ¹⁷O, 772 for ¹¹⁵In, 107 for ⁷¹Ga and 122 for ⁶⁷Zn, in mb (Pyykkö, Mol. Phys. 116, 1328, 2018), the last good to 8%. The cores are frozen, so their polarisation is left out. The atoms described are any H, any hydroxyl's O, the nearest metal to any H on metal and, where electrons are trapped, the nearby metal or pair of metals whose spheres gain most s electrons in r²SCAN. Beside an H, those must also match the metals that hold the electrons in our DFT code. If that leaves no O or no metal, the most changed one is added, which is that within 4 Å whose 1s level the defect moves most, up or down. In, Ga and Zn count as bonded to O within 2.65, 2.35 and 2.5 Å, and to H within 2.45, 2.2 and 2.25, and H to O within 1.3.", "film's_making": "The film is modelled by 8 cubic, periodic and stoichiometric cells of 180 atoms, with no surface and no hydrogen of their own. A learned potential cooled each from a melt, at 10 K/ps from 1,900 to 700 K, at no pressure. r²SCAN relaxed the cells to zero pressure, though a cube keeps a shear stress of about 1 GPa, and aged them: it put a vacancy (neutral, and +2) or a proton at each O, or a hydride beside each metal atom, relaxed, undid that and relaxed again, and kept any form that was over 0.04 eV lower with no O–O or metal–metal bond. A wider search can still find lower ones. A sputtered or ALD film isn't made so, and its structure may differ.", "known_errors": "Against PySCF's r²SCAN with all electrons in 11 small molecules, the gradients at In, Ga and Zn were on average 10 to 12% too small with the usual potentials, and 2 to 4% with semicore ones, which free the next s and p shells. With either they were about 4% too small at O, and 3% too large at H. In four cells of amorphous InGaZnO₄, semicore potentials raised In's by 10%, Ga's by 9% and Zn's by 4%. No value here is corrected for that. In five defects' cells with the usual potentials, a cutoff of 600 eV or four k-points moved an element's in r²SCAN by under 1% on average. No larger cell was tried, and no second code has repeated a film.", "lab_check": "Against seven measured couplings of Zn, Ga and O in crystalline oxides and hydroxides, r²SCAN's median miss was 20%, which misses our bar of 15%, LAK's 20% and HSE06's 18%. r²SCAN's were 20 to 26% too small at three Ga, 43% at the one Zn, and up to 17% too large at three O. With semicore potentials, which we tried afterwards, its median miss was 18%. We found none at In or H, or in a film.", "series": "Quadrupole couplings: oxygen vacancies in amorphous In–Ga oxide (In:Ga = 1:5)", "cell": {"name": "cell 1, site 114, from a later search", "atoms_with_no_defect": "In12 Ga60 O108", "side_Å": 12.97, "film's_density_g/cm³": 5.5}, "charge": "+2", "metals_about_the_vacant_site_in_the_perfect_film": "Ga3", "atoms_within_4_Å_of_the_defect_or_described_below,_by_their_numbers_in_this_cell,_xyz_in_Å": "the vacant site: 0.00 0.00 0.00; O 120: 1.11 0.63 0.71; Ga 36: 1.42 -0.30 -0.88; O 87: -0.05 -0.20 -2.01; Ga 38: 0.09 -0.05 2.05; Ga 52: -1.47 0.82 -1.37; O 146: 1.01 -2.10 -0.68; O 104: -2.19 -0.87 -0.78; Ga 12: -0.74 -1.95 -1.39; O 108: -0.50 2.41 -1.30; O 114: -1.66 0.31 2.36; O 172: 0.26 -1.92 2.30; O 92: -2.65 1.70 -0.07; Ga 19: 1.73 2.67 0.77; O 148: 2.11 2.53 -1.08; O 130: 3.07 -0.12 -1.63; O 142: -1.29 -3.26 -0.04; O 99: 0.08 3.24 1.36; Ga 39: -0.24 -3.47 1.47; O 147: 1.21 0.03 3.62; In 3: -3.62 0.40 1.21; In 11: -1.57 3.67 -0.04", "about_this_form": ["A wider search in r²SCAN has since found a lower form at this site and charge."], "nuclei": [{"nucleus": "¹⁷O of atom 147", "is": "the most changed O within 4 Å", "neighbours_(and_how_many_O_each_metal_has)": "Ga at 1.88 Å (4 O), Ga at 1.90 Å (4 O), Ga at 1.93 Å (4 O)", "from_the_defect_Å": 3.81, "in_the_perfect_film": "Ga at 1.83 Å (4 O), Ga at 1.92 Å (5 O), Ga at 2.05 Å (5 O)", "moved_from_there_Å": 0.17, "in_the_perfect_film_in_r²SCAN": {"C_Q_MHz": 3.7, "η": 0.67}, "C_Q_MHz": {"r²SCAN": 4.65, "LAK": 4.39, "HSE06": 4.73}, "η": {"r²SCAN": 0.32, "LAK": 0.34, "HSE06": 0.33}}, {"nucleus": "⁷¹Ga of atom 38", "is": "the most changed metal within 4 Å", "neighbours": "O at 1.81, 1.82, 1.89 and 1.93 Å; nearest metal Ga at 2.79 Å", "from_the_defect_Å": 2.06, "in_the_perfect_film": "O at 1.89, 1.90, 1.96, 1.97 and 2.05 Å; nearest metal Ga at 2.89 Å", "moved_from_there_Å": 0.25, "in_the_perfect_film_in_r²SCAN": {"C_Q_MHz": 15.4, "η": 0.23}, "C_Q_MHz": {"r²SCAN": 24.6, "LAK": 24.6, "HSE06": 25.4}, "η": {"r²SCAN": 0.83, "LAK": 0.82, "HSE06": 0.84}}], "other_atoms_within_4_Å": {"columns": "the atom (and its neighbours), its distance from the defect in Å, C_Q in MHz in the perfect film in r²SCAN, the same here in r²SCAN, LAK and HSE06, and η here in r²SCAN", "rows": ["O 120 (Ga3) 1.46 4.92 5.72 5.34 5.92 0.57", "Ga 36 (4 O) 1.70 -22.8 13.0 13.0 13.4 0.99", "O 87 (Ga3) 2.02 3.95 -2.41 -2.25 -2.51 0.89", "Ga 52 (5 O, was 6 O) 2.17 -18.7 23.9 23.9 24.7 0.18", "O 146 (InGa2) 2.43 5.60 4.13 3.80 4.34 0.46", "O 104 (Ga3) 2.48 5.53 3.84 3.56 4.06 0.85", "Ga 12 (5 O, was 4 O) 2.50 20.3 -10.3 -10.4 -10.8 0.46", "O 108 (InGa2) 2.78 5.53 5.30 5.00 5.48 0.52", "O 114 (InGa2) 2.90 5.20 5.57 5.08 5.81 0.77", "O 172 (Ga3) 3.00 5.42 5.90 5.45 6.12 0.08", "O 92 (In2Ga2) 3.15 1.95 1.92 1.78 2.01 0.61", "Ga 19 (5 O, was 4 O) 3.28 17.8 14.0 14.3 14.6 0.83", "O 148 (Ga3) 3.46 5.76 6.19 5.89 6.36 0.28", "O 130 (InGa2) 3.48 5.44 5.34 4.84 5.62 0.12", "O 142 (Ga3) 3.51 4.98 4.81 4.49 4.98 0.81", "O 99 (InGa2) 3.51 4.59 -4.55 -4.27 4.76 0.99", "Ga 39 (4 O) 3.77 -15.0 -12.5 -12.3 -12.7 0.71", "In 3 (5 O) 3.84 -292 -264 -262 -277 0.49", "In 11 (6 O) 3.99 -213 -235 -235 -247 0.50"]}, "run_times": ["r²SCAN ground state, with core levels and field gradients, in VASP, 2 runs (179 to 180 atoms): 552 to 590 s each on 16 vCPUs (Intel Xeon).", "LAK ground state, with core levels and field gradients, in VASP (179 atoms): 804 s on 16 vCPUs (AMD EPYC).", "HSE06 ground state, with core levels and field gradients, in VASP (179 atoms): 3,822 s on 16 vCPUs (Intel Xeon)."]}